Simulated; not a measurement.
{"material": "amorphous Ga₀.₇Ti₀.₃O₁.₆₅ on InGaAs₂", "family": "amorphous insulators on silicon, germanium and other cubic channels", "design": {"channel": "InGaAs2", "host": "Ga", "guest": "Ti", "share": 0.3, "nitrogen": 0}, "what": "one periodic stack of amorphous Ga₀.₇Ti₀.₃O₁.₆₅ and InGaAs₂(001), with two interfaces", "formula": "Ga66In24Ti18As40O111", "method": "A stack is periodic, with two abrupt interfaces on InGaAs₂(001), and has no native oxide, interlayer, hydrogen or fixed charge. Both of the channel's faces end in Ga and In. The insulator has just enough extra anions to take the electrons of the faces' cut bonds. The channel is an unstrained, ordered cell of eight atoms, and not a random alloy. The insulator was melted and quenched between the faces by the learned potential PET-MAD, with every mass set to 25 u, under restraints that keep the channel whole, its back bonds free of anions, the anions apart and the film unpolarised. Then r²SCAN relaxed it for up to about eight steps at one k-point, with the channel's inner planes held, and lined up the two sides by the potentials at their atoms. The insulator's edges are medians over 6 cells of the glass alone, which PET-MAD quenched and r²SCAN relaxed. They are from PBE0 with 1/ε∞ of exact exchange, in one snapshot of PET-MAD's zero-point and 300 K vibrations. The channel's edges are HSE06's at r²SCAN's lattice, with the valence edge raised as spin–orbit coupling raises r²SCAN's. The code is our DFT code, but for the channel's lattice and spin–orbit shift and the glass's ε∞, which are VASP's.", "check_against_measurements": {"summary": "This method failed its check, against internal photoemission from one group on 12 channels and photoemission from seven groups on silicon. Between channels, a change in the insulator's conduction edge over the channel's valence edge was 0.68 eV off (root mean square), where 0.5 was allowed and predicting no change gives 0.70. A change of insulator was 0.69 eV off for electrons, against 0.64, and 0.87 for holes, against 0.92. Without silica, both were about twice as far off as predicting no change. Against internal photoemission, the conduction edges of insulators other than silica lay 0.5 eV too low on silicon, on average, and 0.5 eV too high on germanium. Barriers for holes were 0.7 eV too high on average, and Al₂O₃'s and HfO₂'s on silicon 0.9 to 2.3 eV too high. Nine of the alloy channels weren't compared, SiGe among them. The channel's gap, which the barrier for electrons subtracts, is unchecked, as are the density, the permittivity and the bonds.", "properties": {}}, "caveats": ["The potential feels no long-range field, and it sets where the ions near the interface end up, and so the interface's dipole. Melting eight pairs again in r²SCAN moved their mean barriers by up to 0.7 eV, and the standard errors leave that out.", "A stack has a gap if r²SCAN gives it over 0.3 eV at its one k-point. The others are averaged in, and the mean is unsound if they are the majority.", "By our own rule, a cell is partly crystallised if its cations' strongest Bragg peak is over half a perfect crystal's. Glassy ones have 0.15 to 0.4 of it, and some lie between.", "The hybrid's gaps of these glasses can miss those of real films by about 2 eV either way. Silica's is 9.9 eV against a measured 8.9 (Afanas'ev and Stesmans, 2000)."], "this_stack": {"electron_barrier_ev": 1.809, "hole_barrier_ev": 2.896, "r2scan_gap_at_one_k_point_ev": 1.391}, "mean_of_all_stacks": {"electron_barrier_ev": 1.625, "hole_barrier_ev": 3.078, "percent_with_a_gap": 100.0}, "partly_crystallised": false, "strongest_bragg_peak_of_the_cations": 0.214, "mean_atom_of_the_channel_faces": {"bonds_to_insulator_anions": 2.188, "bonds_to_insulator_cations": 0.188, "bonds_along_the_face": 0.0, "share_with_under_four_bonds": 0.0}, "largest_force_left_ev_angstrom": 0.123, "quench_ps": 13.8, "structure_from_learned_potential": {"lattice_angstrom": [[11.782, 0.0, 0.0], [0.0, 11.782, 0.0], [0.0, 0.0, 33.533]], "sites_fractional": [["Ga", 0.018, 0.0045, 0.4434], ["In", 0.2443, 0.2198, 0.4436], ["Ga", 0.0138, 0.538, 0.435], ["In", 0.2727, 0.7565, 0.4394], ["Ga", 0.4997, 0.9989, 0.4302], ["In", 0.7164, 0.2337, 0.4474], ["Ga", 0.5504, 0.5325, 0.4402], ["In", 0.7549, 0.7466, 0.4375], ["As", 0.1162, 0.3737, 0.4016], ["As", 0.3842, 0.1322, 0.3912], ["As", 0.127, 0.8795, 0.3964], ["As", 0.4041, 0.6272, 0.3969], ["As", 0.6172, 0.3732, 0.3971], ["As", 0.8841, 0.1302, 0.4039], ["As", 0.6236, 0.8737, 0.3925], ["As", 0.8904, 0.6405, 0.3892], ["Ga", 0.9999, 0.2555, 0.355], ["In", 0.2512, 0.002, 0.35], ["Ga", 0.0107, 0.7617, 0.35], ["In", 0.2529, 0.4984, 0.355], ["Ga", 0.5017, 0.2561, 0.3501], ["In", 0.7593, 0.0073, 0.3529], ["Ga", 0.5039, 0.7527, 0.3502], ["In", 0.7525, 0.5011, 0.3518], ["As", 0.1151, 0.125, 0.3074], ["As", 0.385, 0.375, 0.3074], ["As", 0.1151, 0.625, 0.3074], ["As", 0.385, 0.875, 0.3074], ["As", 0.6151, 0.125, 0.3074], ["As", 0.885, 0.375, 0.3074], ["As", 0.6151, 0.625, 0.3074], ["As", 0.885, 0.875, 0.3074], ["Ga", 0.0, 0.0, 0.2635], ["In", 0.25, 0.25, 0.2635], ["Ga", 0.0, 0.5, 0.2635], ["In", 0.25, 0.75, 0.2635], ["Ga", 0.5, 0.0, 0.2635], ["In", 0.75, 0.25, 0.2635], ["Ga", 0.5, 0.5, 0.2635], ["In", 0.75, 0.75, 0.2635], ["As", 0.1151, 0.375, 0.2196], ["As", 0.385, 0.125, 0.2196], ["As", 0.1151, 0.875, 0.2196], ["As", 0.385, 0.625, 0.2196], ["As", 0.6151, 0.375, 0.2196], ["As", 0.885, 0.125, 0.2196], ["As", 0.6151, 0.875, 0.2196], ["As", 0.885, 0.625, 0.2196], ["Ga", 0.0, 0.25, 0.1757], ["In", 0.25, 0.0, 0.1757], ["Ga", 0.0, 0.75, 0.1757], ["In", 0.25, 0.5, 0.1757], ["Ga", 0.5, 0.25, 0.1757], ["In", 0.75, 0.0, 0.1757], ["Ga", 0.5, 0.75, 0.1757], ["In", 0.75, 0.5, 0.1757], ["As", 0.1151, 0.125, 0.1318], ["As", 0.385, 0.375, 0.1318], ["As", 0.1151, 0.625, 0.1318], ["As", 0.385, 0.875, 0.1318], ["As", 0.6151, 0.125, 0.1318], ["As", 0.885, 0.375, 0.1318], ["As", 0.6151, 0.625, 0.1318], ["As", 0.885, 0.875, 0.1318], ["Ga", 0.0006, 0.9979, 0.0892], ["In", 0.2516, 0.2478, 0.0836], ["Ga", 0.9959, 0.5017, 0.0866], ["In", 0.2472, 0.7534, 0.0881], ["Ga", 0.4899, 0.0087, 0.0884], ["In", 0.7492, 0.2525, 0.0869], ["Ga", 0.5041, 0.4951, 0.0905], ["In", 0.7475, 0.7544, 0.0855], ["As", 0.0994, 0.3681, 0.0408], ["As", 0.3875, 0.1229, 0.0356], ["As", 0.1184, 0.8841, 0.0439], ["As", 0.3803, 0.6114, 0.0511], ["As", 0.6185, 0.3849, 0.0435], ["As", 0.876, 0.1097, 0.0459], ["As", 0.5985, 0.8835, 0.0472], ["As", 0.8871, 0.6295, 0.0394], ["Ga", 0.9948, 0.2175, 0.0009], ["In", 0.2358, 0.0038, 0.9906], ["Ga", 0.0268, 0.7427, 0.0], ["In", 0.2357, 0.5068, 0.0053], ["Ga", 0.5265, 0.2479, 0.9969], ["In", 0.723, 0.0077, 0.0001], ["Ga", 0.4791, 0.7487, 0.0099], ["In", 0.7324, 0.5244, 0.9956], ["O", 0.3433, 0.4073, 0.8797], ["Ti", 0.7834, 0.5057, 0.5018], ["O", 0.9237, 0.6984, 0.7788], ["Ga", 0.9382, 0.8286, 0.7467], ["O", 0.8474, 0.7523, 0.5455], ["O", 0.7174, 0.2545, 0.7973], ["Ga", 0.9875, 0.16, 0.8425], ["O", 0.2126, 0.5272, 0.7825], ["O", 0.5846, 0.1049, 0.4637], ["O", 0.5544, 0.2277, 0.6462], ["Ga", 0.1462, 0.6188, 0.5041], ["Ga", 0.5718, 0.9788, 0.5829], ["O", 0.9984, 0.7975, 0.9501], ["O", 0.6053, 0.6757, 0.9864], ["O", 0.897, 0.5797, 0.8529], ["O", 0.3095, 0.96, 0.7086], ["O", 0.7809, 0.2625, 0.6503], ["Ga", 0.7688, 0.4153, 0.6659], ["O", 0.6808, 0.597, 0.4624], ["O", 0.9724, 0.9978, 0.9041], ["Ga", 0.6961, 0.4885, 0.908], ["Ga", 0.5949, 0.0114, 0.7523], ["O", 0.2147, 0.333, 0.5795], ["Ga", 0.943, 0.5756, 0.6684], ["Ti", 0.9107, 0.8198, 0.6589], ["O", 0.5445, 0.5128, 0.9143], ["O", 0.6886, 0.3696, 0.5804], ["Ga", 0.8514, 0.3892, 0.5866], ["Ti", 0.8229, 0.1194, 0.5866], ["O", 0.4433, 0.3284, 0.9604], ["Ga", 0.1449, 0.9731, 0.7132], ["O", 0.7488, 0.5405, 0.7749], ["O", 0.7043, 0.4306, 0.8571], ["O", 0.3432, 0.1134, 0.4876], ["Ga", 0.8248, 0.1495, 0.7772], ["Ti", 0.0612, 0.8729, 0.9104], ["O", 0.7652, 0.8353, 0.6481], ["O", 0.12, 0.6457, 0.4511], ["O", 0.9164, 0.2086, 0.9527], ["O", 0.3564, 0.0819, 0.8563], ["Ti", 0.5525, 0.2523, 0.5928], ["O", 0.4051, 0.8925, 0.4561], ["Ga", 0.7771, 0.9561, 0.8235], ["O", 0.6737, 0.5199, 0.6379], ["O", 0.3243, 0.6126, 0.8383], ["Ga", 0.2283, 0.1563, 0.8465], ["O", 0.7147, 0.054, 0.6715], ["O", 0.3024, 0.309, 0.644], ["O", 0.3385, 0.4806, 0.5458], ["O", 0.2001, 0.0923, 0.6382], ["O", 0.2929, 0.6831, 0.5015], ["O", 0.7516, 0.3643, 0.4891], ["O", 0.596, 0.1597, 0.7327], ["O", 0.7383, 0.0087, 0.7718], ["O", 0.5928, 0.6504, 0.8314], ["Ti", 0.6863, 0.7454, 0.9455], ["O", 0.2902, 0.5655, 0.6253], ["O", 0.5242, 0.2671, 0.5274], ["O", 0.2927, 0.3326, 0.4893], ["Ti", 0.9714, 0.4534, 0.8385], ["O", 0.9541, 0.6829, 0.6257], ["O", 0.8841, 0.5104, 0.5535], ["O", 0.3233, 0.5536, 0.9515], ["Ga", 0.3023, 0.3233, 0.6978], ["Ti", 0.0781, 0.0079, 0.6231], ["O", 0.817, 0.5269, 0.7035], ["O", 0.7511, 0.8723, 0.9626], ["O", 0.3664, 0.8072, 0.9778], ["Ga", 0.0598, 0.1095, 0.9277], ["O", 0.5062, 0.75, 0.5173], ["O", 0.8294, 0.1807, 0.7225], ["O", 0.5539, 0.5999, 0.7093], ["O", 0.4326, 0.8346, 0.8481], ["O", 0.4843, 0.5076, 0.49], ["O", 0.0388, 0.1005, 0.7038], ["Ga", 0.3479, 0.0911, 0.7417], ["O", 0.9194, 0.7276, 0.7], ["Ti", 0.4166, 0.4444, 0.9258], ["Ga", 0.4077, 0.8399, 0.7108], ["O", 0.0726, 0.9044, 0.6639], ["O", 0.9032, 0.5461, 0.4741], ["Ti", 0.3756, 0.6876, 0.618], ["Ga", 0.487, 0.127, 0.5072], ["O", 0.1031, 0.189, 0.8813], ["O", 0.0708, 0.9132, 0.5821], ["O", 0.4837, 0.6244, 0.5836], ["O", 0.6566, 0.8521, 0.5701], ["O", 0.7675, 0.8096, 0.8446], ["O", 0.1542, 0.3218, 0.7233], ["Ga", 0.4516, 0.9875, 0.8322], ["Ti", 0.6697, 0.7489, 0.5342], ["O", 0.2336, 0.2937, 0.8194], ["O", 0.1145, 0.4671, 0.859], ["O", 0.6765, 0.5885, 0.5454], ["O", 0.9123, 0.3086, 0.8532], ["Ga", 0.899, 0.7255, 0.8342], ["O", 0.9242, 0.0625, 0.63], ["O", 0.1979, 0.087, 0.755], ["O", 0.1867, 0.1175, 0.561], ["Ga", 0.2025, 0.3908, 0.5298], ["O", 0.2506, 0.9022, 0.5197], ["Ti", 0.6665, 0.2017, 0.6812], ["Ga", 0.7562, 0.2734, 0.8514], ["Ga", 0.4038, 0.5996, 0.7094], ["O", 0.5211, 0.9344, 0.6308], ["O", 0.7451, 0.3972, 0.9501], ["O", 0.4514, 0.0185, 0.7763], ["Ga", 0.4274, 0.3786, 0.5126], ["O", 0.7293, 0.8353, 0.4909], ["Ga", 0.6052, 0.2949, 0.7604], ["Ga", 0.9013, 0.5561, 0.7537], ["O", 0.657, 0.1186, 0.5828], ["O", 0.154, 0.6576, 0.9866], ["O", 0.9805, 0.4538, 0.7851], ["O", 0.3006, 0.787, 0.5888], ["O", 0.7648, 0.614, 0.9331], ["O", 0.6627, 0.3612, 0.7103], ["Ga", 0.6442, 0.5126, 0.8153], ["O", 0.1191, 0.1478, 0.9777], ["O", 0.8492, 0.0184, 0.5495], ["O", 0.3898, 0.2317, 0.7273], ["Ga", 0.6564, 0.5127, 0.7316], ["Ti", 0.5954, 0.7883, 0.8524], ["Ga", 0.2159, 0.0556, 0.5127], ["Ga", 0.4091, 0.8737, 0.5105], ["O", 0.4873, 0.9918, 0.5363], ["Ga", 0.6388, 0.9149, 0.6643], ["Ga", 0.2761, 0.6693, 0.7889], ["O", 0.3977, 0.728, 0.6716], ["Ga", 0.2708, 0.7074, 0.9525], ["O", 0.0852, 0.6943, 0.5477], ["O", 0.8832, 0.9332, 0.7071], ["O", 0.6585, 0.1674, 0.9788], ["O", 0.4158, 0.173, 0.5872], ["O", 0.3013, 0.4827, 0.7082], ["O", 0.6073, 0.9484, 0.8338], ["Ga", 0.1529, 0.4748, 0.7361], ["Ti", 0.2664, 0.1875, 0.6011], ["O", 0.0957, 0.4752, 0.5097], ["Ti", 0.0826, 0.8978, 0.8105], ["O", 0.5904, 0.7778, 0.9055], ["O", 0.0926, 0.8702, 0.7509], ["Ti", 0.2507, 0.4412, 0.8377], ["O", 0.5582, 0.8989, 0.7141], ["O", 0.1705, 0.9746, 0.9338], ["Ti", 0.6103, 0.5068, 0.5914], ["Ga", 0.9416, 0.652, 0.5703], ["O", 0.125, 0.0985, 0.4694], ["Ga", 0.7631, 0.2401, 0.9428], ["O", 0.903, 0.4482, 0.6357], ["O", 0.3601, 0.7161, 0.7458], ["O", 0.4843, 0.4006, 0.5972], ["O", 0.5544, 0.4315, 0.7785], ["Ti", 0.8849, 0.0774, 0.6885], ["Ga", 0.3265, 0.4266, 0.6058], ["Ga", 0.1751, 0.8198, 0.5597], ["O", 0.701, 0.211, 0.8953], ["O", 0.8404, 0.0991, 0.835], ["O", 0.2168, 0.8012, 0.8136], ["O", 0.9256, 0.9128, 0.796], ["O", 0.1148, 0.0364, 0.829], ["Ga", 0.0888, 0.1966, 0.7464], ["O", 0.9642, 0.9041, 0.479], ["O", 0.023, 0.8116, 0.8557], ["Ga", 0.4206, 0.6172, 0.5273], ["O", 0.891, 0.2458, 0.5716], ["Ga", 0.3014, 0.7552, 0.8603], ["Ga", 0.8644, 0.8904, 0.5188], ["O", 0.0339, 0.5474, 0.7132], ["O", 0.2177, 0.7645, 0.9053], ["O", 0.9811, 0.1907, 0.7855]]}, "structure_after_r2scan": {"lattice_angstrom": [[11.782, 0.0, 0.0], [0.0, 11.782, 0.0], [0.0, 0.0, 33.533]], "sites_fractional": [["Ga", 0.0063, 0.9944, 0.4428], ["In", 0.2359, 0.2016, 0.4456], ["Ga", 0.0093, 0.5277, 0.432], ["In", 0.2666, 0.7473, 0.4398], ["Ga", 0.4972, 0.989, 0.4309], ["In", 0.7073, 0.2274, 0.4482], ["Ga", 0.5545, 0.5351, 0.4407], ["In", 0.7677, 0.7542, 0.4398], ["As", 0.1142, 0.3629, 0.4018], ["As", 0.3824, 0.126, 0.3928], ["As", 0.1231, 0.874, 0.3973], ["As", 0.4045, 0.6256, 0.397], ["As", 0.6135, 0.3708, 0.3976], ["As", 0.8792, 0.1293, 0.4045], ["As", 0.6249, 0.8686, 0.3935], ["As", 0.8876, 0.6382, 0.3889], ["Ga", 0.9975, 0.2519, 0.3545], ["In", 0.2484, 0.9983, 0.3507], ["Ga", 0.0083, 0.7591, 0.3497], ["In", 0.2518, 0.4944, 0.3561], ["Ga", 0.4983, 0.2533, 0.3509], ["In", 0.7567, 0.0056, 0.3533], ["Ga", 0.5032, 0.7518, 0.3503], ["In", 0.7493, 0.4979, 0.352], ["As", 0.1151, 0.125, 0.3074], ["As", 0.385, 0.375, 0.3074], ["As", 0.1151, 0.625, 0.3074], ["As", 0.385, 0.875, 0.3074], ["As", 0.6151, 0.125, 0.3074], ["As", 0.885, 0.375, 0.3074], ["As", 0.6151, 0.625, 0.3074], ["As", 0.885, 0.875, 0.3074], ["Ga", 0.0, 0.0, 0.2635], ["In", 0.25, 0.25, 0.2635], ["Ga", 0.0, 0.5, 0.2635], ["In", 0.25, 0.75, 0.2635], ["Ga", 0.5, 0.0, 0.2635], ["In", 0.75, 0.25, 0.2635], ["Ga", 0.5, 0.5, 0.2635], ["In", 0.75, 0.75, 0.2635], ["As", 0.1151, 0.375, 0.2196], ["As", 0.385, 0.125, 0.2196], ["As", 0.1151, 0.875, 0.2196], ["As", 0.385, 0.625, 0.2196], ["As", 0.6151, 0.375, 0.2196], ["As", 0.885, 0.125, 0.2196], ["As", 0.6151, 0.875, 0.2196], ["As", 0.885, 0.625, 0.2196], ["Ga", 0.0, 0.25, 0.1757], ["In", 0.25, 0.0, 0.1757], ["Ga", 0.0, 0.75, 0.1757], ["In", 0.25, 0.5, 0.1757], ["Ga", 0.5, 0.25, 0.1757], ["In", 0.75, 0.0, 0.1757], ["Ga", 0.5, 0.75, 0.1757], ["In", 0.75, 0.5, 0.1757], ["As", 0.1151, 0.125, 0.1318], ["As", 0.385, 0.375, 0.1318], ["As", 0.1151, 0.625, 0.1318], ["As", 0.385, 0.875, 0.1318], ["As", 0.6151, 0.125, 0.1318], ["As", 0.885, 0.375, 0.1318], ["As", 0.6151, 0.625, 0.1318], ["As", 0.885, 0.875, 0.1318], ["Ga", 0.0021, 0.9967, 0.0887], ["In", 0.2538, 0.2457, 0.0833], ["Ga", 0.9976, 0.5005, 0.0859], ["In", 0.2477, 0.7528, 0.0882], ["Ga", 0.4919, 0.007, 0.088], ["In", 0.7505, 0.2515, 0.0869], ["Ga", 0.5049, 0.4943, 0.0902], ["In", 0.7502, 0.7516, 0.0854], ["As", 0.103, 0.3659, 0.0398], ["As", 0.3903, 0.1201, 0.035], ["As", 0.1193, 0.8816, 0.043], ["As", 0.383, 0.6133, 0.0508], ["As", 0.6195, 0.383, 0.0431], ["As", 0.8779, 0.1088, 0.0456], ["As", 0.6012, 0.8806, 0.0471], ["As", 0.8893, 0.6282, 0.0385], ["Ga", 0.0012, 0.2124, 0.0004], ["In", 0.2432, 0.9944, 0.9897], ["Ga", 0.0302, 0.7402, 0.9986], ["In", 0.24, 0.5067, 0.0051], ["Ga", 0.5312, 0.2441, 0.9966], ["In", 0.7269, 0.0033, 0.0001], ["Ga", 0.4811, 0.7491, 0.0086], ["In", 0.7345, 0.5214, 0.9953], ["O", 0.348, 0.402, 0.8799], ["Ti", 0.7805, 0.5006, 0.5006], ["O", 0.9314, 0.692, 0.7746], ["Ga", 0.9505, 0.8219, 0.7427], ["O", 0.8405, 0.737, 0.541], ["O", 0.728, 0.248, 0.7964], ["Ga", 0.9969, 0.1494, 0.8413], ["O", 0.224, 0.5194, 0.7821], ["O", 0.5733, 0.0985, 0.4648], ["O", 0.5625, 0.2207, 0.6461], ["Ga", 0.1417, 0.5997, 0.5026], ["Ga", 0.5701, 0.9688, 0.583], ["O", 0.0045, 0.7918, 0.9478], ["O", 0.607, 0.6747, 0.9851], ["O", 0.909, 0.5729, 0.8475], ["O", 0.3226, 0.9492, 0.7063], ["O", 0.787, 0.2602, 0.6498], ["Ga", 0.7714, 0.4128, 0.6649], ["O", 0.6833, 0.6014, 0.464], ["O", 0.979, 0.9925, 0.9018], ["Ga", 0.7036, 0.4824, 0.9082], ["Ga", 0.6036, 0.0025, 0.7509], ["O", 0.2242, 0.3058, 0.576], ["Ga", 0.9484, 0.5711, 0.666], ["Ti", 0.9291, 0.8163, 0.653], ["O", 0.5513, 0.5064, 0.9133], ["O", 0.6856, 0.3566, 0.5806], ["Ga", 0.8489, 0.3781, 0.5858], ["Ti", 0.8248, 0.107, 0.5849], ["O", 0.4489, 0.3255, 0.96], ["Ga", 0.1568, 0.9664, 0.7084], ["O", 0.7607, 0.5284, 0.7743], ["O", 0.7153, 0.4247, 0.8571], ["O", 0.3254, 0.1096, 0.4949], ["Ga", 0.8341, 0.142, 0.7759], ["Ti", 0.0685, 0.8671, 0.9084], ["O", 0.7819, 0.8368, 0.6438], ["O", 0.1186, 0.6305, 0.4498], ["O", 0.9224, 0.2009, 0.9522], ["O", 0.3676, 0.0787, 0.8537], ["Ti", 0.5561, 0.2422, 0.5929], ["O", 0.3971, 0.8883, 0.4572], ["Ga", 0.7874, 0.948, 0.8214], ["O", 0.6722, 0.512, 0.6368], ["O", 0.3339, 0.6067, 0.8377], ["Ga", 0.2366, 0.15, 0.8458], ["O", 0.7247, 0.0489, 0.669], ["O", 0.3004, 0.297, 0.644], ["O", 0.3394, 0.4655, 0.5448], ["O", 0.2076, 0.0793, 0.6428], ["O", 0.2864, 0.6685, 0.5016], ["O", 0.7385, 0.3617, 0.4889], ["O", 0.6041, 0.152, 0.7322], ["O", 0.7468, 0.0021, 0.7706], ["O", 0.6039, 0.6433, 0.8307], ["Ti", 0.6939, 0.7415, 0.9454], ["O", 0.2822, 0.5467, 0.6235], ["O", 0.5175, 0.2554, 0.5281], ["O", 0.2953, 0.3304, 0.4844], ["Ti", 0.9837, 0.446, 0.835], ["O", 0.9578, 0.6739, 0.622], ["O", 0.8771, 0.4993, 0.5522], ["O", 0.3307, 0.5521, 0.9514], ["Ga", 0.3053, 0.3182, 0.6983], ["Ti", 0.0859, 0.006, 0.6165], ["O", 0.8204, 0.5264, 0.7015], ["O", 0.7605, 0.8666, 0.9635], ["O", 0.3682, 0.8095, 0.9763], ["Ga", 0.0645, 0.1027, 0.9273], ["O", 0.4969, 0.7405, 0.5181], ["O", 0.8362, 0.1719, 0.721], ["O", 0.5592, 0.5914, 0.7099], ["O", 0.4416, 0.8283, 0.8472], ["O", 0.486, 0.5018, 0.4896], ["O", 0.0454, 0.0943, 0.703], ["Ga", 0.3581, 0.0807, 0.7392], ["O", 0.938, 0.7244, 0.6947], ["Ti", 0.4222, 0.4415, 0.9257], ["Ga", 0.42, 0.8285, 0.7081], ["O", 0.0819, 0.9022, 0.6609], ["O", 0.9036, 0.5286, 0.4726], ["Ti", 0.3676, 0.6693, 0.6177], ["Ga", 0.4758, 0.1157, 0.5087], ["O", 0.1107, 0.181, 0.8805], ["O", 0.0577, 0.8875, 0.5838], ["O", 0.4771, 0.6103, 0.5834], ["O", 0.652, 0.8391, 0.5706], ["O", 0.7777, 0.8018, 0.842], ["O", 0.159, 0.3134, 0.7237], ["Ga", 0.4609, 0.9799, 0.8307], ["Ti", 0.6594, 0.7379, 0.5336], ["O", 0.2409, 0.2879, 0.8189], ["O", 0.1221, 0.4619, 0.8575], ["O", 0.67, 0.5775, 0.5456], ["O", 0.9235, 0.3031, 0.8501], ["Ga", 0.9101, 0.7208, 0.8303], ["O", 0.934, 0.059, 0.6274], ["O", 0.2078, 0.0761, 0.752], ["O", 0.171, 0.0836, 0.5699], ["Ga", 0.2076, 0.3748, 0.5279], ["O", 0.2411, 0.8883, 0.5211], ["Ti", 0.6763, 0.1948, 0.6807], ["Ga", 0.7672, 0.2686, 0.8504], ["Ga", 0.4088, 0.5888, 0.7092], ["O", 0.5288, 0.9275, 0.6323], ["O", 0.7508, 0.3914, 0.9503], ["O", 0.4602, 0.0086, 0.7747], ["Ga", 0.4298, 0.3693, 0.5094], ["O", 0.7108, 0.8344, 0.4922], ["Ga", 0.6149, 0.2874, 0.7599], ["Ga", 0.9089, 0.5487, 0.7509], ["O", 0.6597, 0.1063, 0.5818], ["O", 0.1589, 0.6562, 0.9858], ["O", 0.0007, 0.448, 0.7804], ["O", 0.2922, 0.7701, 0.5892], ["O", 0.7711, 0.6082, 0.9336], ["O", 0.6713, 0.3549, 0.7103], ["Ga", 0.6558, 0.5057, 0.8152], ["O", 0.1239, 0.1398, 0.9774], ["O", 0.8552, 0.007, 0.5477], ["O", 0.3955, 0.2233, 0.7255], ["Ga", 0.6626, 0.5056, 0.732], ["Ti", 0.6054, 0.7823, 0.8512], ["Ga", 0.2009, 0.0413, 0.5176], ["Ga", 0.4009, 0.8644, 0.5113], ["O", 0.4813, 0.9801, 0.5373], ["Ga", 0.6528, 0.9074, 0.6628], ["Ga", 0.287, 0.662, 0.7879], ["O", 0.4021, 0.7131, 0.67], ["Ga", 0.2753, 0.7053, 0.9515], ["O", 0.0775, 0.6793, 0.5446], ["O", 0.8918, 0.9265, 0.7048], ["O", 0.6628, 0.1631, 0.9781], ["O", 0.4194, 0.1531, 0.5901], ["O", 0.3056, 0.4744, 0.7081], ["O", 0.617, 0.9413, 0.8324], ["Ga", 0.1466, 0.4634, 0.7393], ["Ti", 0.274, 0.172, 0.6061], ["O", 0.0938, 0.4571, 0.5119], ["Ti", 0.0938, 0.8923, 0.8073], ["O", 0.6029, 0.7768, 0.9042], ["O", 0.1037, 0.865, 0.7477], ["Ti", 0.26, 0.4349, 0.8368], ["O", 0.5713, 0.8881, 0.7127], ["O", 0.1759, 0.9678, 0.9327], ["Ti", 0.6066, 0.496, 0.5907], ["Ga", 0.9357, 0.6403, 0.5676], ["O", 0.111, 0.0816, 0.4734], ["Ga", 0.7689, 0.2348, 0.9427], ["O", 0.9035, 0.4441, 0.6335], ["O", 0.3705, 0.7092, 0.7448], ["O", 0.483, 0.3871, 0.598], ["O", 0.5648, 0.4239, 0.7788], ["Ti", 0.8959, 0.0702, 0.6867], ["Ga", 0.325, 0.4103, 0.6034], ["Ga", 0.1665, 0.8006, 0.5601], ["O", 0.713, 0.205, 0.8942], ["O", 0.8501, 0.0905, 0.8336], ["O", 0.2264, 0.7948, 0.8118], ["O", 0.9363, 0.9042, 0.7931], ["O", 0.125, 0.0303, 0.8273], ["Ga", 0.098, 0.1852, 0.7456], ["O", 0.927, 0.8841, 0.4697], ["O", 0.0318, 0.8067, 0.8529], ["Ga", 0.415, 0.6057, 0.5269], ["O", 0.8868, 0.2353, 0.5694], ["Ga", 0.3095, 0.7494, 0.8591], ["Ga", 0.8513, 0.8795, 0.517], ["O", 0.0383, 0.5375, 0.7105], ["O", 0.2235, 0.7595, 0.9036], ["O", 0.9902, 0.1819, 0.7844]]}, "definitions": "The barrier for holes is the channel's valence edge less the insulator's, and that for electrons is the insulator's conduction edge less the channel's. By our own rule, the glass's valence edge passes over one filled level for every 20 anions, which in oxides usually puts it 0.2 to 0.7 eV under the highest, and with nitrogen can put it further. Its conduction edge passes over up to as many empty levels that are spread over fewer than ten atoms.", "run_times": ["r²SCAN and HSE06 on the channel's crystal in our DFT code (8 atoms): 279 s on 16 vCPUs (AMD EPYC).", "melt, quench and vibrations of the glass with PET-MAD, 6 runs (114 atoms): 1,312 to 3,942 s each on 4 vCPUs (AMD EPYC, Intel Xeon).", "r²SCAN relaxation of the glass in our DFT code, 6 runs (114 atoms): 257 to 960 s each on 16 vCPUs (AMD EPYC, Intel Xeon).", "levels of the glass in our DFT code, once with HSE06 and twice with dielectric-dependent PBE0, 6 runs (114 atoms): 387 to 901 s each on 16 vCPUs (AMD EPYC, Intel Xeon).", "melt and quench of the insulator on the channel with PET-MAD, 10 runs (259 atoms): 632 to 3,123 s each on 16 vCPUs (AMD EPYC, Intel Xeon).", "r²SCAN relaxation of the stack in our DFT code, 10 runs (259 atoms): 286 to 473 s each on 16 vCPUs (AMD EPYC, Intel Xeon)."]}